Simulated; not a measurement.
{"series": "The ions of RuClₙ, in the gas", "what_changes": "the number of Cl ligands, n", "about": "These values are gathered from the members' own records, and the series may have further members that aren't given here. A pair of members is compared in the methods that have both. The methods disagree on it if two put it in opposite orders, each by more than any stated margin, and it's otherwise too close to tell if one is within that margin. Signs are counted likewise. A percentage is null where the mean size is within the margin. Agreement between methods doesn't show that they're right.", "quantities": [{"quantity": "the vertical ionisation energy, in eV", "methods_and_checks": ["Single points in PySCF, in a triple-zeta basis with diffuse functions (quadruple zeta for CCSD(T)), on ωB97X-D3(BJ) structures, with a shared spin–orbit shift and, unless the value is vertical, zero-point energy. A member may never have been made. The check that follows covers only the members that are marked as within it. On 24 measured vertical ionisation energies of transition metals' compounds (d⁰ and d¹⁰ halides and oxides, metallocenes and two carbonyls), ωB97M-V is off by a mean of 0.22 eV (2.3%), which passes the limit of 5% that was set beforehand, as do its trends."], "members": [{"member": "RuCl", "note": "The spin–orbit shift, which is only rough for a transition metal's ions, is 0.16 eV for this value.", "ωB97M-V": 8.41, "PBE0-D3(BJ)": 8.27, "r²SCAN-D4": 8.16, "B2GP-PLYP-D3(BJ)": 8.29, "CCSD(T)": 8.22}, {"member": "RuCl2", "ωB97M-V": 10.28, "PBE0-D3(BJ)": 9.93, "r²SCAN-D4": 9.69, "B2GP-PLYP-D3(BJ)": 9.98, "CCSD(T)": 9.99}, {"member": "RuCl3", "ωB97M-V": 9.9, "PBE0-D3(BJ)": 9.58, "r²SCAN-D4": 9.35, "B2GP-PLYP-D3(BJ)": 9.52, "CCSD(T)": 9.67}, {"member": "RuCl4", "note": "The methods disagree on the spin of RuCl4: the quintet is lower in r²SCAN-D4, by up to 0.03 eV. The relaxed RuCl4 is taken as the singlet in every method.", "ωB97M-V": 9.9, "PBE0-D3(BJ)": 9.56, "r²SCAN-D4": 9.2, "B2GP-PLYP-D3(BJ)": 9.33, "CCSD(T)": 9.6}], "agreement": {"margin": 0.05, "all methods": {"on_each_member's_sign": {"agree": 4, "disagree": 0}, "on_each_pair's_order": {"agree": 5, "disagree": 0, "too_close_to_tell": 1}}, "PBE0-D3(BJ) against ωB97M-V": {"on_each_member's_sign": {"agree": 4, "disagree": 0}, "on_each_pair's_order": {"agree": 5, "disagree": 0, "too_close_to_tell": 1}, "mean_difference": -0.288, "mean_absolute_difference_as_percent_of_the_mean_size": 3.0, "mean_absolute_difference_in_changes_between_members_as_percent_of_their_mean_size": 11.6}, "r²SCAN-D4 against ωB97M-V": {"on_each_member's_sign": {"agree": 4, "disagree": 0}, "on_each_pair's_order": {"agree": 5, "disagree": 0, "too_close_to_tell": 1}, "mean_difference": -0.523, "mean_absolute_difference_as_percent_of_the_mean_size": 5.4, "mean_absolute_difference_in_changes_between_members_as_percent_of_their_mean_size": 24.8}, "B2GP-PLYP-D3(BJ) against ωB97M-V": {"on_each_member's_sign": {"agree": 4, "disagree": 0}, "on_each_pair's_order": {"agree": 5, "disagree": 0, "too_close_to_tell": 1}, "mean_difference": -0.343, "mean_absolute_difference_as_percent_of_the_mean_size": 3.6, "mean_absolute_difference_in_changes_between_members_as_percent_of_their_mean_size": 25.5}, "CCSD(T) against ωB97M-V": {"on_each_member's_sign": {"agree": 4, "disagree": 0}, "on_each_pair's_order": {"agree": 5, "disagree": 0, "too_close_to_tell": 1}, "mean_difference": -0.252, "mean_absolute_difference_as_percent_of_the_mean_size": 2.6, "mean_absolute_difference_in_changes_between_members_as_percent_of_their_mean_size": 7.0}}}, {"quantity": "the adiabatic ionisation energy, in eV", "methods_and_checks": ["Single points in PySCF, in a triple-zeta basis with diffuse functions (quadruple zeta for CCSD(T)), on ωB97X-D3(BJ) structures, with a shared spin–orbit shift and, unless the value is vertical, zero-point energy. A member may never have been made. Each ion has the lowest form that any start reached. Other isomers weren't searched for, and may lie lower. The check that follows covers only the members that are marked as within it. On 23 measured adiabatic ionisation energies of transition metals' compounds (small oxides, carbonyls, Cp compounds and three monofluorides), ωB97M-V is off by a mean of 0.22 eV (2.9%), which passes the limit of 5% that was set beforehand, as do its trends."], "members": [{"member": "RuCl", "note": "The spin–orbit shift, which is only rough for a transition metal's ions, is 0.16 eV for this value.", "ωB97M-V": 8.3, "PBE0-D3(BJ)": 8.15, "r²SCAN-D4": 8.05, "B2GP-PLYP-D3(BJ)": 8.18, "CCSD(T)": 8.12}, {"member": "RuCl2", "ωB97M-V": 9.78, "PBE0-D3(BJ)": 9.65, "r²SCAN-D4": 9.43, "B2GP-PLYP-D3(BJ)": 9.64, "CCSD(T)": 9.78}, {"member": "RuCl3", "ωB97M-V": 9.7, "PBE0-D3(BJ)": 9.48, "r²SCAN-D4": 9.25, "B2GP-PLYP-D3(BJ)": 9.3, "CCSD(T)": 9.51}, {"member": "RuCl4", "note": "The methods disagree on the spin of RuCl4: the quintet is lower in r²SCAN-D4, by up to 0.03 eV. The relaxed RuCl4 is taken as the singlet in every method.", "ωB97M-V": 9.84, "PBE0-D3(BJ)": 9.5, "r²SCAN-D4": 9.21, "B2GP-PLYP-D3(BJ)": 9.34, "CCSD(T)": 9.61}], "agreement": {"margin": 0.05, "all methods": {"on_each_member's_sign": {"agree": 4, "disagree": 0}, "on_each_pair's_order": {"agree": 4, "disagree": 1, "too_close_to_tell": 1}}, "PBE0-D3(BJ) against ωB97M-V": {"on_each_member's_sign": {"agree": 4, "disagree": 0}, "on_each_pair's_order": {"agree": 4, "disagree": 1, "too_close_to_tell": 1}, "mean_difference": -0.21, "mean_absolute_difference_as_percent_of_the_mean_size": 2.2, "mean_absolute_difference_in_changes_between_members_as_percent_of_their_mean_size": 14.9}, "r²SCAN-D4 against ωB97M-V": {"on_each_member's_sign": {"agree": 4, "disagree": 0}, "on_each_pair's_order": {"agree": 4, "disagree": 1, "too_close_to_tell": 1}, "mean_difference": -0.42, "mean_absolute_difference_as_percent_of_the_mean_size": 4.5, "mean_absolute_difference_in_changes_between_members_as_percent_of_their_mean_size": 26.4}, "B2GP-PLYP-D3(BJ) against ωB97M-V": {"on_each_member's_sign": {"agree": 4, "disagree": 0}, "on_each_pair's_order": {"agree": 4, "disagree": 1, "too_close_to_tell": 1}, "mean_difference": -0.29, "mean_absolute_difference_as_percent_of_the_mean_size": 3.1, "mean_absolute_difference_in_changes_between_members_as_percent_of_their_mean_size": 29.8}, "CCSD(T) against ωB97M-V": {"on_each_member's_sign": {"agree": 4, "disagree": 0}, "on_each_pair's_order": {"agree": 5, "disagree": 1}, "mean_difference": -0.15, "mean_absolute_difference_as_percent_of_the_mean_size": 1.6, "mean_absolute_difference_in_changes_between_members_as_percent_of_their_mean_size": 14.9}}}, {"quantity": "the adiabatic electron affinity, in eV", "methods_and_checks": ["Single points in PySCF, in a triple-zeta basis with diffuse functions (quadruple zeta for CCSD(T)), on ωB97X-D3(BJ) structures, with a shared spin–orbit shift and, unless the value is vertical, zero-point energy. A member may never have been made. Each ion has the lowest form that any start reached. Other isomers weren't searched for, and may lie lower. The check that follows covers only the members that are marked as within it. On 36 measured adiabatic electron affinities of transition metals' compounds (mostly oxides and carbonyls, with only two halides), ωB97M-V is off by a mean of 0.20 eV (9.8%), which passes the limit of 12% that was set beforehand, as do its trends."], "members": [{"member": "RuCl", "note": "The spin–orbit shift, which is only rough for a transition metal's ions, is 0.15 eV for this value.", "ωB97M-V": 1.24, "PBE0-D3(BJ)": 1.33, "r²SCAN-D4": 1.51, "B2GP-PLYP-D3(BJ)": 1.4, "CCSD(T)": 1.57}, {"member": "RuCl2", "ωB97M-V": 2.74, "PBE0-D3(BJ)": 2.48, "r²SCAN-D4": 2.47, "B2GP-PLYP-D3(BJ)": 2.67, "CCSD(T)": 2.65}, {"member": "RuCl3", "ωB97M-V": 3.87, "PBE0-D3(BJ)": 3.59, "r²SCAN-D4": 3.38, "B2GP-PLYP-D3(BJ)": 3.66, "CCSD(T)": 3.82}, {"member": "RuCl4", "note": "The methods disagree on the spin of RuCl4: the quintet is lower in r²SCAN-D4, by up to 0.03 eV. The relaxed RuCl4 is taken as the singlet in every method.", "ωB97M-V": 4.25, "PBE0-D3(BJ)": 4.12, "r²SCAN-D4": 4.01, "B2GP-PLYP-D3(BJ)": 3.94, "CCSD(T)": 4.25}], "agreement": {"margin": 0.05, "all methods": {"on_each_member's_sign": {"agree": 4, "disagree": 0}, "on_each_pair's_order": {"agree": 6, "disagree": 0}}, "PBE0-D3(BJ) against ωB97M-V": {"on_each_member's_sign": {"agree": 4, "disagree": 0}, "on_each_pair's_order": {"agree": 6, "disagree": 0}, "mean_difference": -0.145, "mean_absolute_difference_as_percent_of_the_mean_size": 6.3, "mean_absolute_difference_in_changes_between_members_as_percent_of_their_mean_size": 12.2}, "r²SCAN-D4 against ωB97M-V": {"on_each_member's_sign": {"agree": 4, "disagree": 0}, "on_each_pair's_order": {"agree": 6, "disagree": 0}, "mean_difference": -0.183, "mean_absolute_difference_as_percent_of_the_mean_size": 10.5, "mean_absolute_difference_in_changes_between_members_as_percent_of_their_mean_size": 22.7}, "B2GP-PLYP-D3(BJ) against ωB97M-V": {"on_each_member's_sign": {"agree": 4, "disagree": 0}, "on_each_pair's_order": {"agree": 6, "disagree": 0}, "mean_difference": -0.108, "mean_absolute_difference_as_percent_of_the_mean_size": 6.2, "mean_absolute_difference_in_changes_between_members_as_percent_of_their_mean_size": 15.3}, "CCSD(T) against ωB97M-V": {"on_each_member's_sign": {"agree": 4, "disagree": 0}, "on_each_pair's_order": {"agree": 6, "disagree": 0}, "mean_difference": 0.0475, "mean_absolute_difference_as_percent_of_the_mean_size": 3.9, "mean_absolute_difference_in_changes_between_members_as_percent_of_their_mean_size": 12.9}}}, {"quantity": "the peak of the total cross section for ionisation by electrons, in Å²", "methods_and_checks": ["The binary-encounter-Bethe (BEB) model, on PySCF's Hartree–Fock orbitals with its threshold moved to DFT's ionisation energy, or on G₀W₀'s levels from ωB97X-D3(BJ). Both have core potentials beyond Ne. On 1 measured peak cross section of a transition metal's compound, BEB on Hartree–Fock's levels is off by 0.30 Å² (2.0%), but that is too few to judge."], "members": [{"member": "RuCl", "BEB on Hartree–Fock's levels": 9.7, "BEB on G₀W₀'s levels": 11.1}, {"member": "RuCl2", "BEB on Hartree–Fock's levels": 10.7, "BEB on G₀W₀'s levels": 12.4}, {"member": "RuCl3", "BEB on Hartree–Fock's levels": 12.9, "BEB on G₀W₀'s levels": 15.4}, {"member": "RuCl4", "note": "The methods disagree on the spin of RuCl4: the quintet is lower in r²SCAN-D4, by up to 0.03 eV. The relaxed RuCl4 is taken as the singlet in every method.", "BEB on Hartree–Fock's levels": 16.1, "BEB on G₀W₀'s levels": 18.7}], "agreement": {"BEB on G₀W₀'s levels against BEB on Hartree–Fock's levels": {"on_each_member's_sign": {"agree": 4, "disagree": 0}, "on_each_pair's_order": {"agree": 6, "disagree": 0}, "mean_difference": 2.05, "mean_absolute_difference_as_percent_of_the_mean_size": 16.6, "mean_absolute_difference_in_changes_between_members_as_percent_of_their_mean_size": 20.6}}}, {"quantity": "the mean static electronic polarisability, in Å³", "methods_and_checks": ["ωB97M-V without its VV10 term, in PySCF, with all electrons in x2c-TZVPPall and diffuse functions. The polarisability is the electronic part alone, from the dipole in small static fields. The check that follows covers only the members that are marked as within it. On 16 measured polarisabilities (of hydrides, halides, three metallocenes and OsO4), ωB97M-V is off by a mean of 0.31 Å³ (3.6%), which passes the limit of 6% that was set beforehand, as do its trends."], "members": [{"member": "RuCl", "ωB97M-V": 7.57}, {"member": "RuCl2", "ωB97M-V": 9.79}, {"member": "RuCl3", "ωB97M-V": 12.8}, {"member": "RuCl4", "note": "The methods disagree on the spin of RuCl4: the quintet is lower in r²SCAN-D4, by up to 0.03 eV. The relaxed RuCl4 is taken as the singlet in every method.", "ωB97M-V": 15.6}]}]}